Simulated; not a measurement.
{"formula": "Yb2SiO4(CO3)", "space_group": "P-1", "property": "orbital make-up of the electronic states", "method": {"name": "r²SCAN, with Löwdin's projections of the states", "program": "our DFT code", "known_error": "In our tests on 61 crystals, our DFT code and VASP agreed within 0.05 eV on a centre and 1 point on a share nine times in ten, but another choice of orbitals often changes a share by 10 to 60% of itself, and typically moves a centre by 0.1 eV, or by 0.3 for an early metal's d and 0.7 for a metal's p."}, "notes": ["Our DFT code projects the states on free atoms' orbitals, made orthogonal by Löwdin's method, and our own script averages over energy, so counts and shares are approximate.", "A shell's centre is the mean energy of the middle 80% of its filled states, over all its element's atoms, and its marks are the means around their 10% and 90% points. Its count includes its share of the bonds, so a formally empty shell has one too.", "What a shell has below the lowest energy that is counted, as in the 2s bands of N, O and F, is left out, so its count can be short.", "Energies are from the valence-band top, and states are counted down to −12 eV. A shell may have gaps between its marks, so its centre is a mean and needn't be a level. Weight in a distant band can pull a mark far out, and the centre too.", "The shares of the highest filled and the lowest empty state are means over any states that are degenerate with them. Those within 0.3 eV can differ, since a flatter band nearby can outweigh that state.", "The rest of the states lies in shells that aren't named, such as most elements' outer s, or in no orbital, as between the atoms. Most metals' empty p shells aren't projected on, so their neighbours' counts and shares take in part of that weight.", "The d shell of Yb is wide enough to take in part of the neighbours' states, so its weight in the filled states can be too high.", "These states are calculated without spin–orbit coupling, which would split Yb 4f.", "The remaining notes are on the crystal's structure and ground state.", "r²SCAN binds trivalent Yb too weakly, by about 0.6 eV for each Yb atom beyond its usual error, and divalent YbCl₂ by 0.4, in our tests against measurement. It also puts Yb's filled 4f levels too high, which narrows the gap of a compound of divalent Yb or closes it.", "Beside the open 4f shell of trivalent Ce, Eu or Yb, the gap in r²SCAN usually opens at the 4f levels, and was 4 to 8 times too narrow in our tests on five oxides.", "r²SCAN can choose the wrong magnetic order, or give one to a crystal that really has none."], "structure": {"cell": {"a": 6.397, "b": 6.532, "c": 6.57, "alpha": 95.3, "beta": 116.23, "gamma": 93.2}, "sites": [["Yb", "2i", 0.2483, 0.0833, 0.3009], ["Yb", "2i", 0.2451, 0.3317, 0.8153], ["Si", "2i", 0.2351, 0.8417, 0.7564], ["C", "2i", 0.305, 0.5873, 0.2665], ["O", "2i", 0.0256, 0.2438, 0.4434], ["O", "2i", 0.1553, 0.7141, 0.2505], ["O", "2i", 0.1684, 0.0173, 0.9114], ["O", "2i", 0.233, 0.3991, 0.166], ["O", "2i", 0.3682, 0.6644, 0.9049], ["O", "2i", 0.3915, 0.9642, 0.6578], ["O", "2i", 0.4757, 0.3536, 0.6241]], "relaxed_in": "r²SCAN", "starting_structure": "a guess, made by putting other elements into another crystal's structure, and relaxing or resizing it with learned potentials"}, "values": {"filled_shells": {"Yb 5d": {"electrons_per_atom": 1.1, "centre_eV": -3.69, "lower_mark_eV": -7.1, "upper_mark_eV": -1.3}, "Yb 4f": {"electrons_per_atom": 13.0, "centre_eV": -1.55, "lower_mark_eV": -2.6, "upper_mark_eV": -0.5}, "Si 3p": {"electrons_per_atom": 0.9, "centre_eV": -4.32, "lower_mark_eV": -5.0, "upper_mark_eV": -2.5}, "C 2p": {"electrons_per_atom": 1.4, "centre_eV": -6.28, "lower_mark_eV": -7.0, "upper_mark_eV": -4.6}, "O 2p": {"electrons_per_atom": 4.9, "centre_eV": -2.92, "lower_mark_eV": -6.6, "upper_mark_eV": -0.8}}, "shares_within_0.3_eV_of_the_valence_band_top_percent": {"O 2p": 77, "Yb 4f": 20, "Yb 5d": 2, "the rest": 1}, "shares_within_0.3_eV_of_the_conduction_band_bottom_percent": {"Yb 4f": 92, "O 2p": 7, "the rest": 1}, "shares_of_the_highest_filled_state_percent": {"O 2p": 75, "Yb 4f": 23, "Yb 5d": 1, "the rest": 1}, "shares_of_the_lowest_empty_state_percent": {"Yb 4f": 94, "O 2p": 4, "the rest": 1}}, "ground_state": {"method": "r²SCAN", "program": "our DFT code", "energy_above_hull_meV_per_atom": 0, "magnetic_order": "antiferromagnetic"}, "run_times": {"this_property": ["Our DFT code, r²SCAN single point with density of states (44 atoms, 75 k-points, 405-point k-mesh for the density of states, spin-polarised): 8.2 min on 16 vCPUs (AMD EPYC)."]}}